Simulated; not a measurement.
{"formula": "Ag3AuSeS", "space_group": "I2_13", "property": "point defect", "of": {"defect": "Co on Ag's site", "site": ["Ag", "12b", 0.3694, 0, 0.25]}, "method": {"name": "r²SCAN supercell at one k-point, searched from several starting structures in PBEsol, corrected for its size, and set against HSE06's band edges", "program": "VASP 6.6.1, with our DFT code for the band edges and the permittivity, and pydefect 0.10.1 for the correction", "known_error": "Twenty-nine levels of Ti to Cu, nearly all in tetrahedral semiconductors, were 0.2 eV from measured ones on average, but both in gaps of over 3.5 eV were 0.8 too high; formation energies were 0.5 eV off for Schottky and Frenkel pairs, nearly all in halides, and a like calculation of neutral oxygen vacancies was 0.8 eV off."}, "notes": ["Only the nearest neighbours are listed, so longer bonds may be left out.", "The remaining notes are on the crystal's structure and ground state.", "r²SCAN puts Cu's and Ag's filled d levels too high, so such a compound's gap is typically 0.6 to 1.1 eV too narrow, and can close."], "caution": "Some of these results are doubtful; see the notes after them.", "structure": {"cell": {"a": 9.905}, "sites": [["Ag", "12b", 0.3694, 0, 0.25], ["Ag", "12b", 0.8633, 0, 0.25], ["Au", "8a", 0.1245, 0.1245, 0.1245], ["Se", "8a", 0.4808, 0.4808, 0.4808], ["S", "8a", 0.2622, 0.2622, 0.2622]], "relaxed_in": "r²SCAN", "starting_structure": "a calculated one from the Materials Project"}, "values": {"host_band_gap_eV": 1.0, "stable_charges": [1, 0], "further_charges_may_be_stable": true, "transition_levels": [{"charges": "+1/0", "above_valence_band_eV": null, "below_conduction_band_eV": null}], "formation_energy_with_fermi_level_at_valence_band_top_eV": {"+1": 0.59, "0": null}, "formation_energy_with_fermi_level_in_mid_gap_eV": 1.09, "growth_for_these_energies": {"favours_the_defect": "most", "chemical_potentials_from_elements_at_0_K_eV": {"Co": -1.08, "Ag": -0.04}, "in_equilibrium_with": ["solid AgAuS from our own calculations", "solid AgAu (structure by analogy)", "solid CoAuS₂ from OQMD"]}, "unpaired_electrons": {"+1": 3}}, "ground_state": {"method": "r²SCAN", "program": "our DFT code", "energy_above_hull_meV_per_atom": 5, "magnetic_order": "none"}, "notes_on_the_results": {"notes": ["Charges from +4 to −2 were calculated, in a supercell of 48 atoms whose images lie 9.9 Å apart. There, at one mean-value k-point, away from Γ, VASP relaxed 45 defect structures with PBEsol, and then, with r²SCAN, the best at each charge that the defect held. A relaxation stops, often at its first step in the second functional, once it is predicted to gain under 4 meV more in the first or 8 meV in the second, and that gain is counted. One that runs out of steps may have up to 50 meV left. The size correction (after Kumagai and Oba) uses a static permittivity of 21, from our DFT code's perturbation theory with r²SCAN. That functional gives this crystal a direct gap of only 0.49 eV, so the permittivity is a rough one, from a coarse k-mesh that avoids the points of high symmetry. Of two sites it is on the one that is lowest at a charge of +2, by 0.24 eV in PBEsol. Its other charges were started only there, and on another site its levels may differ.", "Aligned by the mean electrostatic potential, HSE06's valence-band top lies 0.42 eV below r²SCAN's, and its conduction-band bottom 0.12 eV above r²SCAN's, whose gap is 0.46 eV with the supercell's settings. These values leave out spin–orbit coupling, which widens the ground state's gap by 0.02 eV. Unless it is said below, a deep level stays put while those edges move, so its depth changes by that edge's shift.", "The level (+1/0) isn't given: a further electron may well be held like the one before it, but this method can't show how deeply. It isn't known whether the defect can turn negative.", "At a charge of +1, with three unpaired electrons and 84% of the atoms' spin on one Co, it has 2 S at 2.37 Å, 2 Se at 2.51 Å, 3 Ag at 3.06 to 3.23 Å and 2 Au at 3.09 Å, where Ag had 2 Se at 2.73 Å, 2 S at 2.81 Å, 2 Au at 2.99 Å and 4 Ag at 3.01 to 3.06 Å (of which 1 Ag is now 3.28 Å away).", "These energies put the crystal 5 meV per atom above its competing phases of other formulas, which is within the functional's error, so it is taken as level with them, which narrows the chemical potentials' range or fixes them.", "At a charge of +4 and −2 at least one starting structure didn't settle, or rearranged the whole cell, and is left out. Where Co has a partly filled d or f shell, its levels are less sure, since r²SCAN misplaces such a shell.", "These further numbers aren't settled. By r²SCAN's own states, at +4, +3, +2, +1, 0, −1 and −2, (+1/0) lies 0.16 eV inside the conduction band.", "These numbers aren't settled, and are only for information. With the Fermi level at the valence-band top, the formation energy came out at 1.59 eV or less at a charge of 0. A bound isn't a run's energy, but that of the next charge with a weakly bound carrier added.", "With the Fermi level at the valence-band top, the formation energy is 5.85 eV at a charge of −2. By these runs that charge is never stable, and in a larger cell the defect may not keep it."]}, "run_times": {"this_property": ["Our DFT code, HSE06 single point with band energies (24 atoms, 32 k-points, bands at 1 k-point): 2.5 min on 32 vCPUs (Intel Xeon).", "Our DFT code, r²SCAN single point with band energies (24 atoms, 32 k-points, bands at 4 k-points): 40 s on 4 vCPUs (Intel Xeon).", "Our DFT code, r²SCAN DFPT permittivity and Born charges with their ground state (24 atoms, 3×3×3 k-mesh): 20 min on 16 vCPUs (Intel Xeon).", "Our DFT code, r²SCAN DFPT Γ-point phonons with their ground state (24 atoms, 3×3×3 k-mesh): 68 min on 16 vCPUs (AMD EPYC).", "pydefect, finite-size charge corrections, 46 runs: 1 to 3 s each on 4 vCPUs, summing to 1.7 min.", "Its runs, timed or not, include those on the perfect crystal, and any on an element, but not those behind its hull of competing phases."]}}